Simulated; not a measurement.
{"formula": "WSe2", "space_group": "P6_3/mmc", "property": "point defect", "of": {"defect": "C on W's site"}, "method": {"name": "r²SCAN+rVV10 supercell at one k-point, searched from several starting structures in PBEsol, corrected for its size, and set against HSE06's band edges", "program": "VASP 6.6.1, with our DFT code for the band edges and the permittivity, and pydefect 0.10.1 for the correction", "known_error": "This sort of defect wasn't checked systematically, but donors' levels deeper than 0.1 eV were 0.4 eV from measured ones on average, and anion vacancies' 0.6 eV; formation energies were 0.5 eV off for Schottky and Frenkel pairs, nearly all in halides, and a like calculation of neutral oxygen vacancies was 0.8 eV off."}, "notes": ["Charges from +2 to −4 were calculated, in a supercell of 54 atoms whose images lie 9.9 Å apart. There, at one mean-value k-point, away from Γ, VASP relaxed 33 defect structures with PBEsol, and then, with r²SCAN+rVV10, the best at each charge that the defect held. A relaxation stops, often at its first step in the second functional, once it is predicted to gain under 4 meV more in the first or 8 meV in the second, and that gain is counted. One that runs out of steps may have up to 50 meV left. The size correction (after Kumagai and Oba) uses a static permittivity of 6.4 to 14.6 by axis.", "Each charge's spin was chosen at a k-point that splits degenerate levels, and in PBEsol unless another came close there, so a higher one may be the true one. An electron that might trap itself beside it wasn't sought. Only the nearest neighbours are listed, so longer bonds may be left out.", "The remaining notes are on the crystal's structure and ground state.", "The gap in r²SCAN+rVV10 is typically 20 to 30% too narrow, by our tests."], "caution": "Some of these results are doubtful; see the notes after them.", "structure": {"cell": {"a": 3.3, "c": 13.149}, "sites": [["W", "2c", "1/3", "2/3", 0.25], ["Se", "4f", "1/3", "2/3", 0.6233]], "relaxed_in": "r²SCAN+rVV10", "starting_structure": "a measured one from the Crystallography Open Database"}, "values": {"stable_charges": null, "transition_levels": null, "formation_energy_with_fermi_level_at_valence_band_top_eV": null, "formation_energy_with_fermi_level_in_mid_gap_eV": null}, "ground_state": {"method": "r²SCAN+rVV10", "program": "our DFT code", "energy_above_hull_meV_per_atom": 0, "magnetic_order": "none"}, "notes_on_the_results": {"notes": ["The band edges are HSE06's, by our DFT code, 1.5 eV apart. Aligned by the mean electrostatic potential, HSE06's valence-band top lies 0.18 eV below r²SCAN+rVV10's, and its conduction-band bottom 0.20 eV above r²SCAN+rVV10's, whose gap is 1.12 eV with the supercell's settings. These values leave out spin–orbit coupling, which narrows the ground state's gap by 0.08 eV. Unless it is said below, a deep level stays put while those edges move, so its depth changes by that edge's shift.", "The defect's levels aren't settled, since not every starting structure settled in the search for a distortion that traps a hole there.", "What follows is what came out all the same, and none of it is settled. As the Fermi level rises through the gap, the defect's charge goes from +1 to 0, then −1, then −2. (+1/0) lies 0.35 eV above the valence-band top and 1.15 eV below the conduction-band bottom. (0/−1) lies 0.49 eV above the valence-band top and 1.01 eV below the conduction-band bottom. (−1/−2) lies 1.04 eV above the valence-band top and 0.46 eV below the conduction-band bottom.", "At a charge of 0, it has 4 Se at 1.99 to 2.69 Å and 2 W at 2.15 to 2.28 Å, where W had 6 Se at 2.53 Å (of which 2 Se are now 3.78 Å away), and lies 1.5 Å off the site. At a charge of −1, with one unpaired electron and 63% of the atoms' spin on two W, it has 3 Se at 1.98 to 2.73 Å and 2 W at 2.14 to 2.27 Å, where W had 6 Se at 2.53 Å (of which 3 Se are now 2.73 to 3.82 Å away), and lies 1.5 Å off the site. At a charge of +1, with one unpaired electron and 57% of the atoms' spin on two W, it has 3 Se at 1.95 to 2.03 Å and 1 W at 2.23 Å, where W had 6 Se at 2.53 Å (of which 3 Se are now 2.93 to 3.85 Å away), and lies 1.3 Å off the site, and one Se atom has moved 0.7 Å towards the defect's site. At a charge of −2, it has 2 Se at 1.97 Å and 2 W at 2.14 to 2.27 Å, where W had 6 Se at 2.53 Å (of which 4 Se are now 2.75 to 3.80 Å away), and lies 1.5 Å off the site.", "At a charge of +2 it can rearrange, but the best such structure that was found misses being stable by 0.68 eV where it comes nearest: it has 4 Se at 2.00 to 2.03 Å, where W had 6 Se at 2.53 Å (of which 2 Se are now 3.36 to 3.41 Å away), and lies 0.9 Å off the site, and one Se atom has moved 1.0 Å towards the defect's site.", "Formation energy, not settled: 5.18 eV with the Fermi level in mid-gap (5.09 eV at the valence-band top and 3.97 eV at the conduction-band bottom), under the conditions of growth that favour the defect most, with chemical potentials, counted from the elements at 0 K, of 0.00 eV for C and −1.84 eV for W, in equilibrium with elemental C and elemental Se.", "At a charge of 0 the defect can capture an electron from the conduction-band bottom, which frees 1.01 eV. Its luminescence isn't settled, since its levels aren't, so these numbers are only for information. The atoms then move, by 1.9 amu^½ Å in mass-weighted distance, and give 0.08 eV to phonons, so the emission peaks at 0.93 eV. By the forces that set off that motion, the phonons' mean energy is 25 meV, and so the Huang–Rhys factor is 3.3. That makes the band 0.11 eV wide at half its height in the cold, and 0.16 eV at 300 K. The two states' parabolas cross 2.6 eV up, which is the classical barrier to capture without light. Any error in HSE06's gap passes into these energies.", "The spin isn't settled, since with two unpaired electrons the charge of 0 lies only about 0.10 eV higher than with none. Not every starting structure settled in the search for a distortion that traps a hole at a charge of 0, so a lower state at a charge of +1 may have been missed.", "No functional gave this defect settled charges or levels, so there are none to compare.", "Across a series of dopants on W's site in this crystal, r²SCAN+rVV10, HSE06 and DD-RSH-CAM mostly agree on the trend of the levels that all three give as values. Among 15 dopants, 109 pairs of those levels have the same charges and lie at least 5% of the gap apart in some functional, and all three put 108 of these pairs in the same order. That leaves out any level that one of them doesn't settle, on which they may agree less. On whether a dopant can turn positive, negative, both or neither anywhere in the gap, they agree for 13 of the 15 whose stable charges all three give."]}, "run_times": {"this_property": ["Our DFT code, r²SCAN single point, 2 runs (6 atoms): 4 s (363 k-points) and 6 s (98 k-points) on 4 vCPUs.", "Our DFT code, r²SCAN single point with band energies, 3 runs (6 atoms): from 4 s (98 k-points, bands at 27 k-points) to 15 s (243 k-points, bands at 4 k-points) on 4 vCPUs, summing to 28 s.", "Our DFT code, HSE06 single point with band energies (6 atoms, 128 k-points, bands at 3 k-points): 21 s on 16 vCPUs (AMD EPYC).", "Our DFT code, r²SCAN DFPT Γ-point phonons, permittivity and Born charges with their ground state (6 atoms, 128 k-points, further k-points of its own for the field's response): 44 s on 4 vCPUs (AMD EPYC 9R45).", "pydefect, finite-size charge corrections, 43 runs: 2 to 4 s each on 4 vCPUs (AMD EPYC), summing to 1.9 min.", "Its runs, timed or not, include those on the perfect crystal, and any on an element, but not those behind its hull of competing phases."]}}